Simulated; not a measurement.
{"formula": "MgRuZn", "space_group": "Imma", "property": "optical response and colour of a metal", "method": {"name": "r²SCAN", "program": "dft", "known_error": "In our tests on 21 metals, its reflectance near 633 nm missed the measured one by 4 percentage points in the median, but by 19 to 28 in copper, TiN and AuAl₂, and in an earlier test by 38 in VN."}, "notes": ["The spectrum is that of independent particles, without local fields or spin–orbit coupling. The free electrons' damping isn't calculated, but taken as 0.1 eV. The transitions between bands are smeared by 0.1 eV, and their lifetimes, which would smooth peaks and dips, are left out.", "A reflectance is a flat surface's at normal incidence, and the colour is that of its mirror reflection in daylight. They and ε are means over polarisations. The film is free-standing and has that mean ε, and the sunlight is AM1.5G. The sphere is far smaller than the wavelength, and a value for a range is a mean over photon energy. The dip is the lowest clear local minimum from 390 to 750 nm, and its place is only rough.", "The lowest plasmon is taken as the first energy at which ε₁ rises through zero with an ε₂ under 2, or under 5 if that zero is sharp. The strongest peak of energy loss can lie far higher. Over 8 eV ε₁ often grazes zero, so the plasmon can be many eV wide, and another zero could have counted. Its energy hasn't been tested against measurement."], "values": {"unscreened_plasma_energy_of_free_electrons_eV": 5.25, "least_unscreened_plasma_energy_over_polarisations_eV": 4.68, "polarisation_of_plasmon_and_onset": "along b", "lowest_plasmon_eV": 15.98, "interband_onset_eV": null, "reflectance_percent": {"450 nm": 49, "550 nm": 57, "633 nm": 55, "650 nm": 53}, "permittivity_at_633_nm": {"ε1": 0.38, "ε2": 24}, "dip_in_reflectance": {"wavelength_nm": 740, "reflectance_percent": 51}, "interband_ε2": {"0.5 eV": 35, "0.75 eV": 31, "1 eV": 29, "1.25 eV": 20, "1.5 eV": 17, "2 eV": 24, "3 eV": 14, "5 eV": 5.5}, "colour_CIELAB": {"L*": 80, "a*": -3, "b*": 6, "C*": 7}, "sunlight_absorbed_by_an_opaque_piece_percent": 40, "daylight_through_a_10_nm_film_percent": 23, "width_of_hyperbolic_range_eV": 0.0, "absorption_of_a_small_sphere_in_water_um2_per_um3": {"400 to 700 nm": 16, "700 to 1350 nm": 6.6}, "mean_interband_ε2_from_800_to_2500_nm": 26}, "structure": {"cell": {"a": 5.05, "b": 5.042, "c": 7.392}, "sites": [["Mg", "4e", 0, 0.25, 0.6339], ["Ru", "4a", 0, 0, 0], ["Zn", "4c", 0.25, 0.25, 0.25]], "relaxed_in": "r²SCAN", "starting_structure": "a calculated one from the Alexandria database"}, "ground_state": {"method": "r²SCAN", "program": "dft", "energy_above_hull_meV_per_atom": 55, "magnetic_order": "none"}, "notes_on_the_results": {"notes": ["The free electrons' plasma energy is 5.25 eV (4.7 along a, 5.6 along b and 5.5 along c). The plasmon is given for light polarised along b, where the crystal conducts best. That polarisation's ε₁ first rises through zero at 1.27 eV, but with an ε₂ of 30 that is too damped to count as a plasmon. The lowest zero that is sharp, or has little loss, is the plasmon at 15.98 eV.", "Up to 8 eV, the mean ε₂ of the transitions between bands has a local peak of 24 at 2.0 eV. For light polarised along b, the ε₂ of the transitions between bands is already over 1 at 0.3 eV, the lowest energy that is looked at, so no onset is given. A clear window, in which it stays under 1 just above the plasmon, is looked for only where the plasmon lies under 5 eV.", "At 633 nm, by axis, ε is 4.8 + 17i along a, −3.5 + 38i along b and −0.18 + 18i along c. Depending on the polarisation, it reflects 47% along a, 65% along b and 52% along c, a contrast of 18 points.", "The absorption of a small sphere of it in water has no strong, clear peak between 0.5 and 5 eV, but rises to 93 μm² per μm³ by 5 eV. The sphere's plasmon needs ε₁ near −3.5 and a small ε₂.", "From 2.62 eV to 3.90 eV, ε₁ is negative for one polarisation and positive for another, and that is the widest of several such stretches. But to count as hyperbolic it has to be larger in size than ε₂ in both, and no such range is 0.05 eV wide. Within that stretch it comes nearest at 3.48 eV, where ε is 2.0 + 12i along a, −5.6 + 9.6i along b and −4.2 + 14i along c."]}, "run_times": {"this_property": ["r²SCAN single point with independent-particle optics (6 atoms, 576 k-points, 288-point k-mesh for the optics, 79 bands, k·p interpolation between the k-points): 64 s on 4 vCPUs (AMD EPYC)."]}}